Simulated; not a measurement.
{"formula": "Li4AlSbO6", "space_group": "C2", "property": "relaxed structure and formation energy", "method": {"name": "r²SCAN", "program": "dft", "known_error": "On oxides and halides in our tests, it missed measured formation enthalpies by 0.07 eV per atom and volumes by 1% on average. Its competing phases and elements may have used any of our builds. Put on one zero, their energies agreed within 0.13 meV per atom in nine of ten, but about one magnetic run in fifty ended in another state."}, "notes": ["A learned potential took the relaxation's first steps, and DFT finished it. No distortion of lower symmetry was looked for, except any that an order of spins or orbitals brings, so the crystal may be unstable against one.", "The values with spin–orbit coupling rest on a further run, with no atom moved. All the others leave it out.", "The hull is built from a list of measured and predicted phases of these elements, in the same method. Most of those were relaxed by a learned potential and then loosely by DFT, which in a few left the potential's cell as it was.", "A label such as Li1 counts that element's sites, in the structure's order.", "The formation energy is relative to bcc Li, fcc Al, rhombohedral Sb and O₂ molecules.", "Our list of phases has no other structure of this formula, so none was compared.", "The gap in r²SCAN is typically 20 to 30% too narrow, by our tests."], "structure": {"cell": {"a": 5.055, "b": 8.755, "c": 5.095, "beta": 109.28}, "sites": [["Li", "2a", 0, 0, 0], ["Li", "2a", 0, 0.3186, 0], ["Li", "2a", 0, 0.6762, 0], ["Li", "2b", 0, 0.1615, 0.5], ["Al", "2b", 0, 0.8297, 0.5], ["Sb", "2b", 0, 0.4953, 0.5], ["O", "4c", 0.2173, 0.6664, 0.728], ["O", "4c", 0.2393, 0.8387, 0.2745], ["O", "4c", 0.2477, 0.9808, 0.7248]], "relaxed_in": "r²SCAN", "before_relaxation": {"source": "a calculated one from the Open Quantum Materials Database", "space_group": "C2", "cell": {"a": 5.07, "b": 8.775, "c": 5.095, "beta": 109.5}, "sites": [["Li", "2a", 0, 0, 0], ["Li", "2a", 0, 0.3164, 0], ["Li", "2a", 0, 0.6715, 0], ["Li", "2b", 0, 0.1608, 0.5], ["Al", "2b", 0, 0.8286, 0.5], ["Sb", "2b", 0, 0.4942, 0.5], ["O", "4c", 0.2205, 0.6658, 0.7306], ["O", "4c", 0.2381, 0.8366, 0.2726], ["O", "4c", 0.2476, 0.9806, 0.728]]}}, "values": {"formation_energy_eV_per_atom": -2.347, "energy_above_hull_meV_per_atom": 0, "cohesive_energy_eV_per_atom": 4.81, "band_gap_eV": 4.93, "gap_is_direct": false, "least_direct_gap_eV": 5.12, "density_g_per_cm3": 4.25, "volume_Å3_per_atom": 8.87, "magnetic_order": "none", "formation_energy_with_spin_orbit_eV_per_atom": -2.344, "band_gap_with_spin_orbit_eV": 4.93, "least_direct_gap_with_spin_orbit_eV": 5.12, "dimensions_of_bonding": 3, "is_polar": true, "nearest_neighbours_Å": {"Al–O": 1.92, "Sb–O": 1.98, "Li–O": 2.03}, "neighbours": {"Li1, Li2 and Li3": "6 O at 2.03 to 2.31 Å [LiO₆ octahedron, uneven bonds, angles 81 to 101°]", "Li4": "6 O (4 at 2.11 and 2 at 2.12 Å) [LiO₆ octahedron, angles 83 to 96°]", "Al": "6 O (2 at 1.92, 2 at 1.93 and 2 at 1.94 Å) [AlO₆ octahedron, angles 85 to 93°]", "Sb": "6 O (4 at 1.98 and 2 at 1.99 Å) [SbO₆ octahedron, angles 82 to 93°]", "O1, O2 and O3": "1 Al at 1.92 to 1.94 Å, 1 Sb at 1.98 to 1.99 Å and 4 Li at 2.03 to 2.31 Å"}, "shortest_distances_of_other_pairs_Å": {"Li–Li": 2.79, "Li–Al": 2.88, "Al–Sb": 2.91, "Li–Sb": 2.92}, "lowest_mixture_of_other_formulas": [{"formula": "Li3SbO4", "space_group": "P2/c", "share_of_atoms": 0.667, "formation_energy_eV_per_atom": -2.022, "structure_is_from": "the Materials Project"}, {"formula": "LiAlO2", "space_group": "R-3m", "share_of_atoms": 0.333, "formation_energy_eV_per_atom": -2.968, "structure_is_from": "the Materials Project"}], "energy_above_that_mixture_meV_per_atom": -10}, "notes_on_the_results": {"notes": ["Through their 6 O, Li1 to Li3 each share edges with 8 Li, 2 Al and 2 Sb, and corners with 2 Li (Li–O–Li 171 to 172°), 2 Al and 2 Sb. Through its 6 O, Li4 shares edges with 6 Li, 3 Al and 3 Sb, and corners with 6 Li (Li–O–Li 171 to 172°). Through its 6 O, Al shares edges with 9 Li and 3 Sb, and corners with 6 Li. Through its 6 O, Sb shares edges with 9 Li and 3 Al, and corners with 6 Li.", "The relaxed crystal is itself among the listed phases, one from OQMD.", "No moments survive from a start with parallel spins.", "The band gap is indirect, from the zone-boundary point k = (0, 1, 0) to Γ. The least direct gap lies at Γ. Here k is in the reciprocal axes of the conventional cell."]}, "run_times": {"relaxation_and_ground_state": ["The learned potential PET-MAD, first guess at the structure, which DFT may not use (12 atoms): 9 s on 4 vCPUs (AMD EPYC).", "r²SCAN single point, 3 runs (12 atoms): from 6 s (63 k-points) to 34 s (360 k-points) on 4 vCPUs (Intel Xeon), summing to 53 s.", "r²SCAN relaxation (12 atoms, 84 k-points, 6 steps): 17 s on 4 vCPUs (Intel Xeon).", "r²SCAN single point with band energies, 2 runs (12 atoms, 84 k-points): 6 s (bands at 10 k-points) and 19 s (bands at 150 k-points) on 4 vCPUs (Intel Xeon).", "r²SCAN+SOC single point with band energies (12 atoms, 63 k-points, bands at 12 k-points): 7 s on 16 vCPUs (Intel Xeon).", "Together these used 8.8 vCPU-minutes."]}}